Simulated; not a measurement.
{"material": "amorphous SiO₂/largely crystalline HfO₂ with an oxide layer of 50% Bi and 50% Ge", "family": "dipole layers between amorphous silica and largely crystalline hafnia", "design": {"dopant": "Ge", "codopant": "Bi", "share": 50}, "added_cations_1e14_per_cm2": {"Bi": 3.63, "Ge": 3.63}, "method": "Learned potentials made this structure. NEP89 quenched the two films, and PET-MAD relaxed them, and then, with every mass set to 25 u, melted the middle of the stack at 5000 K, held it at 3200 K for 4.5 ps, cooled it to 1400 K in 9 ps and then to 100 K, and relaxed it. r²SCAN at 500 eV (PAW, Γ point, dipole correction) then relaxed it for up to 12 steps, towards 0.12 eV/Å. Atoms tagged 0 stayed where the potentials put them, and those tagged 2 moved as one body. The undoped stacks' and crystalline oxides' values were calculated beforehand in the DFT code, with the same PAW files. A threshold shift is the vacuum step of a blank, which is the same stack with a layer of HfO₂, less this stack's.", "check_against_measurements": "This method missed its check: for six elements, differences between mean shifts were 0.32 V off, where 0.25 was allowed and predicting no change gives 0.44. That supports a large change's direction, and not its size. The other quantities are unchecked. No measured shift was compared for Bi. No measured shift was compared for Ge.", "limits": "There is no silicon channel, gate metal or fixed charge, and the layer was put at the interface by hand. The potentials have no explicit long-range electrostatics. PET-MAD's energies favour large dipoles more than r²SCAN's do, so it probably exaggerates differences between layers. The slab's free faces can set its gap. The melt's height is fixed by an assumed volume for each oxide, which the added thickness mostly repeats.", "note": "This is one small glass. Its step scatters from glass to glass by 0.6 to 1.2 V, depending on the layer, so only the mean of many is a prediction. A state's shares are as the DFT code divides it among the atoms, and another division would give other shares.", "zero_of_the_shifts": "The blank only adds HfO₂ to HfO₂, which should shift nothing, yet its vacuum step lies 0.26 ± 0.05 V from that of the stack with no layer, for an unknown cause. So the zero of these shifts is unsure by about that much, and those from the blank were mostly more negative than the measured ones.", "threshold_shift_of_all_cells_V": {"mean": -0.493, "standard_error": 0.067, "cells": 128, "mean_from_the_stack_with_no_layer": -0.228}, "r2SCAN": {"vacuum_step_hafnia_less_silica_eV": -0.207, "slab_gap_eV": 2.401, "highest_filled_state_shares": {"O": 0.94, "Si": 0.0, "Hf": 0.06, "Bi": 0.0, "Ge": 0.0}, "lowest_empty_state_shares": {"O": 0.45, "Si": 0.02, "Hf": 0.01, "Bi": 0.47, "Ge": 0.06}, "threshold_shift_V": -1.699, "largest_force_left_eV_per_angstrom": 0.313, "dopants": {"Bi": {"effective_coordination_number": 3.18, "oxygen_bond_angstrom": 2.148, "share_of_its_oxygens_on_Si": 0.38, "share_of_its_oxygens_on_Hf": 0.23}, "Ge": {"effective_coordination_number": 3.97, "oxygen_bond_angstrom": 1.756, "share_of_its_oxygens_on_Si": 0.47, "share_of_its_oxygens_on_Hf": 0.13}}, "Si_O_Si_bridges": 41, "oxygens_on_one_Si": 14, "O_O_bonds": 0}, "structure_from_the_learned_potentials": {"cell_angstrom": [10.5, 10.5, 30.0], "elements": "O O O O O Si O Si O O O O Si O Si O Si O Si O O O O Si O Si Si Si O Si O O O Si O Si Si O Si Si O O Si O O Si O Si O O O O O O O Si Si O O O O Si O O O O O O Si O O Si O Hf O O O O Hf Hf O O Hf O O Hf O O Hf O Hf O O O O O Hf O Hf O O O O O O O Hf O O O Hf Hf Hf O O Hf O Hf Hf O O O Hf Hf Hf O O O O O O Hf Hf Hf O O Hf O O O O O O Hf O Bi O O O Ge O Ge Bi O Bi Ge O O O O O Ge Bi O O O", "tags": "0001011101010110011000000001011011100000001011011100110001011111101111011222212112112211212122221211222212212112211212122211112221121112111112121111111111111111111111", "positions_angstrom": [[1.98, 3.914, 8.207], [7.871, 2.614, 8.324], [5.545, 5.747, 6.828], [6.573, 9.067, 10.615], [4.013, 0.08, 6.248], [2.625, 2.181, 11.604], [4.453, 7.681, 10.326], [2.12, 5.169, 11.214], [9.98, 6.447, 5.447], [0.895, 10.21, 13.875], [4.756, 4.007, 8.596], [8.561, 9.825, 11.961], [0.583, 4.335, 8.936], [1.217, 2.507, 14.299], [7.56, 8.535, 11.784], [0.914, 9.46, 9.186], [7.845, 2.907, 6.709], [2.098, 3.703, 12.025], [2.003, 0.022, 9.765], [8.814, 4.104, 6.188], [8.344, 1.584, 5.874], [6.611, 7.559, 8.506], [1.002, 4.284, 5.793], [5.262, 9.753, 6.864], [1.362, 9.98, 6.672], [8.335, 0.04, 6.396], [10.143, 5.045, 6.287], [3.929, 0.241, 16.137], [5.351, 8.254, 6.241], [5.87, 4.665, 12.639], [4.733, 1.207, 15.072], [2.798, 0.661, 8.5], [9.982, 5.467, 12.534], [7.356, 8.161, 14.686], [3.907, 2.475, 10.647], [9.176, 7.733, 6.085], [5.084, 4.227, 7.027], [10.095, 8.07, 7.382], [2.203, 3.553, 6.618], [0.196, 9.522, 7.737], [6.27, 3.27, 6.459], [4.989, 9.603, 8.452], [8.294, 0.933, 12.199], [9.394, 0.018, 7.651], [8.55, 4.432, 10.458], [4.502, 3.904, 10.146], [2.123, 1.965, 6.314], [3.22, 8.042, 11.322], [3.134, 1.15, 12.796], [3.458, 5.095, 10.363], [6.756, 10.362, 6.736], [8.835, 9.25, 5.467], [6.73, 8.398, 13.19], [8.38, 1.776, 10.791], [10.26, 2.956, 9.109], [2.582, 0.539, 6.901], [6.294, 7.138, 6.958], [2.745, 9.482, 10.75], [7.734, 7.048, 6.277], [4.957, 5.949, 12.999], [5.775, 4.238, 11.07], [8.569, 5.486, 11.747], [7.445, 4.974, 12.826], [2.236, 6.761, 11.695], [1.573, 1.278, 10.724], [10.331, 5.324, 7.889], [6.81, 1.116, 12.903], [0.828, 5.168, 10.268], [8.717, 2.947, 9.708], [9.397, 1.534, 13.201], [3.7, 4.014, 6.21], [5.628, 8.472, 9.464], [4.928, 9.992, 17.14], [1.887, 7.359, 23.026], [5.385, 0.676, 24.553], [0.137, 0.989, 22.727], [5.384, 3.483, 24.491], [10.066, 4.904, 18.388], [8.888, 2.109, 23.021], [6.661, 9.122, 17.201], [8.689, 7.317, 14.512], [1.885, 0.676, 24.548], [3.69, 3.659, 20.373], [7.668, 10.148, 18.566], [5.388, 8.736, 24.499], [5.388, 7.36, 23.03], [1.918, 7.843, 20.85], [2.534, 10.376, 19.898], [3.638, 10.025, 24.125], [7.032, 7.686, 18.728], [0.139, 10.027, 24.123], [7.075, 5.128, 18.833], [3.636, 0.99, 22.733], [8.887, 5.924, 24.551], [5.382, 5.922, 24.553], [7.141, 8.768, 22.548], [1.933, 1.358, 18.762], [0.137, 6.242, 22.731], [9.041, 0.981, 19.338], [3.858, 7.762, 18.96], [1.885, 5.923, 24.546], [3.636, 6.243, 22.731], [1.883, 3.483, 24.486], [7.136, 6.244, 22.738], [6.232, 7.512, 15.722], [3.63, 3.513, 22.536], [0.134, 4.772, 24.115], [5.535, 7.579, 20.93], [0.136, 8.763, 22.545], [2.581, 5.365, 14.664], [0.144, 3.707, 20.405], [3.633, 4.773, 24.117], [5.386, 2.108, 23.024], [7.754, 2.46, 18.59], [3.516, 2.498, 18.849], [7.138, 10.026, 24.129], [5.436, 2.441, 20.874], [1.886, 2.108, 23.017], [7.156, 9.066, 20.439], [1.89, 8.734, 24.494], [8.885, 3.484, 24.49], [0.132, 3.514, 22.532], [2.158, 6.586, 19.155], [5.425, 6.267, 19.371], [0.081, 8.88, 20.388], [8.877, 10.118, 20.837], [7.135, 3.517, 22.538], [7.137, 0.994, 22.739], [8.888, 8.735, 24.503], [1.528, 3.585, 16.987], [5.52, 10.118, 20.364], [7.135, 4.774, 24.122], [7.075, 3.555, 20.354], [3.854, 9.114, 20.484], [8.799, 7.599, 20.853], [8.892, 0.677, 24.55], [8.785, 6.25, 19.293], [1.834, 2.435, 20.856], [10.104, 5.207, 15.606], [3.76, 5.237, 18.913], [1.706, 6.449, 17.204], [3.645, 8.766, 22.543], [0.064, 7.38, 19.069], [8.888, 7.362, 23.031], [0.174, 10.307, 18.985], [8.66, 3.045, 16.668], [7.033, 2.479, 15.562], [8.215, 7.08, 11.381], [9.782, 1.282, 16.03], [0.662, 5.087, 16.991], [8.894, 4.858, 20.676], [0.063, 1.226, 14.473], [0.099, 6.634, 14.144], [0.091, 2.339, 18.902], [2.812, 3.312, 15.361], [6.084, 1.978, 14.245], [3.296, 9.636, 15.1], [3.386, 8.605, 12.887], [7.634, 9.539, 15.535], [2.677, 0.962, 16.838], [5.446, 4.88, 20.765], [2.622, 10.137, 13.558], [4.031, 6.904, 14.606], [5.333, 3.426, 13.566], [8.846, 2.316, 20.91], [1.701, 4.984, 20.317]]}, "structure_after_r2SCAN": {"cell_angstrom": [10.5, 10.5, 30.0], "elements": "O O O O O Si O Si O O O O Si O Si O Si O Si O O O O Si O Si Si Si O Si O O O Si O Si Si O Si Si O O Si O O Si O Si O O O O O O O Si Si O O O O Si O O O O O O Si O O Si O Hf O O O O Hf Hf O O Hf O O Hf O O Hf O Hf O O O O O Hf O Hf O O O O O O O Hf O O O Hf Hf Hf O O Hf O Hf Hf O O O Hf Hf Hf O O O O O O Hf Hf Hf O O Hf O O O O O O Hf O Bi O O O Ge O Ge Bi O Bi Ge O O O O O Ge Bi O O O", "tags": "0001011101010110011000000001011011100000001011011100110001011111101111011222212112112211212122221211222212212112211212122211112221121112111112121111111111111111111111", "positions_angstrom": [[1.98, 3.914, 8.207], [7.871, 2.614, 8.324], [5.545, 5.747, 6.828], [6.696, 9.129, 10.55], [4.013, 0.08, 6.248], [2.723, 2.211, 11.558], [4.548, 7.741, 10.39], [2.17, 5.207, 11.207], [9.98, 6.447, 5.447], [1.309, 10.269, 14.242], [4.756, 4.007, 8.596], [8.782, 9.854, 11.821], [0.583, 4.335, 8.936], [1.235, 2.761, 14.372], [7.731, 8.608, 11.687], [0.914, 9.46, 9.186], [7.845, 2.907, 6.709], [2.178, 3.72, 12.006], [2.022, 0.011, 9.769], [8.814, 4.104, 6.188], [8.344, 1.584, 5.874], [6.611, 7.559, 8.506], [1.002, 4.284, 5.793], [5.262, 9.753, 6.864], [1.362, 9.98, 6.672], [8.335, 0.04, 6.396], [10.143, 5.045, 6.287], [4.594, 0.565, 16.028], [5.351, 8.254, 6.241], [6.071, 4.872, 12.532], [5.308, 1.627, 15.039], [2.798, 0.661, 8.5], [10.2, 5.578, 12.461], [7.663, 8.325, 14.579], [4.029, 2.535, 10.658], [9.176, 7.733, 6.085], [5.084, 4.227, 7.027], [10.095, 8.07, 7.382], [2.203, 3.553, 6.618], [0.196, 9.522, 7.737], [6.27, 3.27, 6.459], [4.989, 9.603, 8.452], [8.603, 0.945, 12.177], [9.394, 0.018, 7.651], [8.672, 4.511, 10.394], [4.595, 3.978, 10.157], [2.123, 1.965, 6.314], [3.29, 8.078, 11.36], [3.24, 1.251, 12.802], [3.529, 5.145, 10.391], [6.756, 10.362, 6.736], [8.835, 9.25, 5.467], [6.942, 8.509, 13.114], [8.548, 1.836, 10.804], [10.26, 2.956, 9.109], [2.582, 0.539, 6.901], [6.294, 7.138, 6.958], [2.782, 9.486, 10.749], [7.734, 7.048, 6.277], [5.138, 6.093, 12.977], [5.906, 4.403, 10.972], [8.784, 5.603, 11.661], [7.646, 5.134, 12.715], [2.279, 6.812, 11.65], [1.659, 1.294, 10.721], [10.331, 5.324, 7.889], [7.188, 1.214, 12.942], [0.901, 5.182, 10.235], [8.742, 2.993, 9.699], [9.822, 1.382, 13.126], [3.7, 4.014, 6.21], [5.683, 8.51, 9.473], [5.609, 10.434, 17.083], [3.056, 7.754, 22.629], [6.554, 1.071, 24.156], [1.306, 1.384, 22.33], [6.553, 3.878, 24.094], [11.446, 5.434, 18.139], [10.057, 2.504, 22.624], [7.379, 9.566, 17.034], [8.864, 7.307, 14.332], [3.054, 1.071, 24.152], [4.851, 3.975, 19.941], [8.609, 10.597, 18.2], [6.557, 9.131, 24.102], [6.557, 7.755, 22.633], [3.108, 8.084, 20.494], [3.308, 10.549, 19.792], [4.807, 10.419, 23.728], [8.11, 8.118, 18.367], [1.308, 10.421, 23.726], [8.278, 5.562, 18.419], [4.805, 1.385, 22.336], [10.056, 6.318, 24.154], [6.551, 6.317, 24.156], [8.31, 9.163, 22.151], [2.92, 1.67, 18.597], [1.306, 6.637, 22.334], [10.098, 1.37, 18.833], [4.949, 8.093, 18.568], [3.054, 6.317, 24.15], [4.805, 6.638, 22.334], [3.052, 3.878, 24.089], [8.305, 6.639, 22.341], [6.645, 7.866, 15.771], [4.799, 3.907, 22.139], [1.303, 5.167, 23.718], [6.638, 7.951, 20.531], [1.305, 9.158, 22.148], [2.722, 5.62, 14.409], [1.272, 4.121, 20.026], [4.802, 5.168, 23.72], [6.554, 2.503, 22.627], [8.744, 2.905, 18.239], [4.601, 2.708, 18.492], [8.307, 10.421, 23.732], [6.61, 2.825, 20.478], [3.054, 2.503, 22.62], [8.301, 9.464, 20.069], [3.059, 9.129, 24.098], [10.054, 3.879, 24.093], [1.301, 3.909, 22.136], [3.266, 6.876, 18.825], [6.56, 6.636, 18.943], [1.361, 9.395, 19.972], [10.052, 10.52, 20.352], [8.304, 3.912, 22.141], [8.306, 1.388, 22.342], [10.057, 9.13, 24.106], [2.522, 4.035, 16.626], [6.584, 10.45, 19.935], [8.304, 5.168, 23.725], [8.231, 3.987, 19.998], [4.949, 9.428, 20.096], [9.929, 7.996, 20.449], [10.06, 1.072, 24.153], [9.978, 6.701, 18.907], [2.962, 2.766, 20.477], [10.799, 5.946, 15.643], [4.912, 5.556, 18.482], [2.949, 6.887, 16.76], [4.814, 9.161, 22.146], [1.282, 7.878, 18.683], [10.057, 7.757, 22.634], [1.228, 10.728, 18.458], [9.387, 3.551, 16.351], [7.702, 3.025, 15.274], [8.418, 7.18, 11.254], [10.077, 1.488, 16.103], [1.77, 5.597, 16.529], [10.057, 5.282, 20.272], [0.353, 1.286, 14.547], [0.34, 7.044, 13.855], [1.183, 2.758, 18.533], [3.161, 3.441, 14.772], [6.636, 2.317, 14.169], [4.084, 9.887, 14.968], [3.428, 8.633, 12.93], [8.189, 9.742, 15.234], [3.26, 1.251, 16.581], [6.599, 5.267, 20.334], [2.965, 10.233, 13.668], [4.291, 7.063, 14.718], [5.666, 3.582, 13.43], [9.987, 2.708, 20.485], [2.946, 5.284, 20.019]]}, "run_times": ["melt and quench of 2 cells with the learned potential PET-MAD, 64 runs (166 atoms): 2,166 to 7,622 s each on 4 vCPUs (AMD EPYC, Intel Xeon).", "r²SCAN relaxation, 128 runs (166 atoms): 136 to 1,329 s each on 16 vCPUs (AMD EPYC, Intel Xeon).", "HSE06 single point, 4 runs (166 atoms): 404 to 640 s each on 16 vCPUs (AMD EPYC, Intel Xeon)."]}